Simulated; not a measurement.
{"step": "HfHNCl* → HfHN* + Cl*", "face": "HfN(100)", "about": "Part of a network of reactions for the thermal atomic layer deposition of HfN on itself. The slab was cut from the crystal at rev-vdW-DF2's lattice (a = 4.529 Å), and is 6.9 Å thick, with its lowest 50% of atoms held and Hf and N outermost. In rev-vdW-DF2 it had the lowest surface energy of 6 endings with the film's own formula, of 6 low-index faces that aren't polar, each in its smallest cell. In rev-vdW-DF2's tests of this slab with Cl, CO and an adatom, a finer k-mesh than the energies' moved an energy of adsorption by up to 0.02 eV (1.1%), a wider cell (where the site was the same) by 0.01 eV (0.6%), and more held layers by 0.07 eV (3.0%), where the percentages are of those energies' mean size. Its low work function can bring the program's warning of density in the vacuum, but 7.5 Å more vacuum moved the energies of NH₃, NH₂ and Br by at most 0.001 eV (0.1% of their binding). Vibrations are taken on a rigid slab, so by the reduced mass the stretch of a bond to one of its N, other than H's, can be a quarter or more too low.", "method": "Plane-wave PAW DFT in our DFT code. rev-vdW-DF2 made the structures and vibrations, from starts that learned potentials proposed, and r²SCAN+rVV10, optB88-vdW and RPBE are single points on those structures. optB88-vdW is close kin to rev-vdW-DF2, so their agreement shows little, and RPBE has no dispersion, so it binds large fragments too weakly. A star marks what is adsorbed. Each fragment is alone in its cell on a clean face, where a film that grows is crowded and rough. Energies are electronic, with no zero-point energy unless they say so. The slab is Hf40N40, with its lowest 40 atoms held, in a cell of 1.03 nm² by 22.5 Å, with a dipole correction. Its k-mesh is 2×2 shifted for structures and 3×3 for energies, which are extrapolated from a Gaussian smearing of 0.2 eV. Each energy had a search for lower electronic states. rev-vdW-DF2's also tested for a magnet, and the other methods have spin only where it found one. Wavenumbers are with the slab held still, so by the reduced mass the stretch of a bond to one of its atoms is too low, by up to about half where that atom is much the lighter. Reactants and products are each at their lowest found, and apart, from runs that aren't among those timed here. Atoms count as bonded within 1.22 times the sum of their covalent radii plus 0.1 Å, and hollows of different stacking aren't told apart.", "search": "The learned potential PET-MAD began 18 scans and 40 guesses with the bonds half made, and refined the lowest, which it also tried at 24 other places. Another learned potential climbed from 32 copies of the lowest tops. DFT tried 2 of the lowest paths, and a lower one may exist. Moves between sites and conformers are taken to be faster than the step. One calculator jumped between all these structures, which is the likely cause of any warning on its trajectory's energy.", "known_errors": ["Against 15 barriers of small molecules on Ru, Rh, Ir and NiAl, derived from measurements (three are those of functionals that match molecular beams, one of them RPBE), the mean absolute error was 0.41 eV (46% of the mean size) in rev-vdW-DF2, 0.50 (55%) in r²SCAN+rVV10, 0.35 (39%) in optB88-vdW and 0.16 (18%) in RPBE. On average rev-vdW-DF2 put the 7 from the gas 0.56 eV (77%) too low, the 5 splittings on the surface 0.29 eV (31%) too low and the 3 recombinations 0.28 eV (22%) too high. In rev-vdW-DF2, 29 differences between them of over 0.2 eV (0.87 on average) were 58% off, and 86% had the right sign. So rev-vdW-DF2 missed our pass mark (0.2 eV and 25%, with differences under 50% off and 85% right in sign). RPBE met it. Trends between faces are barely tested. No measured case had a halogen, a precursor or a large ligand, or was on Mo or a silicide.", "In all 26 whole reactions that were checked against tabulated enthalpies (of metal halides, carbonyls and RuO₄), all four methods put the way from the gaseous precursor to the film too far uphill, by a mean 1.6 to 1.9 eV a molecule (47% to 57% of the mean size). Their spread doesn't show this error, and how it's shared among the steps is unknown.", "A random 162 steps were searched again on PET-MAD alone, about three times as hard and from another seed. In rev-vdW-DF2 its top was over 0.1 eV lower (about 14% of a typical barrier) in 24, and that much higher in 11. Only 10 of the lower ones were converged saddles that lead to the products, and those were at most 0.5 eV lower.", "As a test of the program alone, VASP made r²SCAN+rVV10 single points on the same structures for 1099 steps of smaller fragments without spin. Its barriers differed from our DFT code's by a mean 0.004 eV (0.6% of their mean size), and by at most 0.03."], "outcome": "The top is a saddle that was converged on DFT's forces, with a negative curvature along its mode. DFT relaxations from its two sides gave the structures before and after it. Those could stop at 0.05 eV/Å, so either may be a shelf and no true minimum.", "top_above_the_reactants_eV": {"rev-vdW-DF2": 0.86, "r²SCAN+rVV10": 0.82, "optB88-vdW": 0.8, "RPBE": 0.81, "range": "0.06 eV, 7% of their mean size (0.06 eV without RPBE)"}, "reaction_energy_eV": {"rev-vdW-DF2": 0.64, "r²SCAN+rVV10": 0.5, "optB88-vdW": 0.54, "RPBE": 0.44, "range": "0.20 eV, 38% of their mean size (0.14 eV without RPBE)", "signs": "agree"}, "rates": {"about": "By transition-state theory, at kT/h over the highest in free energy of the top and the two sides, with no tunnelling, diffusion or count of equivalent paths. Where two fragments meet, a constant is per site, and is to be multiplied by both coverages. The adsorbate's atoms vibrate harmonically on a rigid slab, with imaginary modes and those under 50 cm⁻¹ raised to that, which understates the entropy of what is loosely bound.", "°C": [200, 300, 400], "forward": {"rev-vdW-DF2_zero_point_change_to_the_top_eV": -0.01, "rev-vdW-DF2_prefactor_over_the_top_at_300_°C_per_s": "4.3e+12", "log10_rate_constant_per_s": {"rev-vdW-DF2": [3.6, 5.2, 6.3], "r²SCAN+rVV10": [4.0, 5.5, 6.6], "optB88-vdW": [4.2, 5.7, 6.8], "RPBE": [4.1, 5.6, 6.7], "range": [0.6, 0.5, 0.5], "range_without_RPBE": [0.6, 0.5, 0.5]}}, "backward": {"rev-vdW-DF2_zero_point_change_to_the_top_eV": 0.01, "rev-vdW-DF2_prefactor_over_the_top_at_300_°C_per_s": "8.7e+11", "log10_rate_constant_per_s": {"rev-vdW-DF2": [9.6, 10.0, 10.3], "r²SCAN+rVV10": [8.4, 9.0, 9.4], "optB88-vdW": [9.0, 9.5, 9.9], "RPBE": [7.9, 8.6, 9.1], "range": [1.7, 1.4, 1.2], "range_without_RPBE": [1.2, 1.0, 0.9]}}}, "in_rev-vdW-DF2": {"apart": {"HfHNCl*": "Hf to 4 Hf and 1 N; Cl to 1 Hf; H to 1 Hf; N to 1 Hf", "HfHN*": "Hf to 4 Hf and 1 N; H to 1 Hf; N to 1 Hf", "Cl*": "Cl to 1 Hf"}, "along_the_path": {"before": {"eV_against_the_top_on_the_structures_mesh": -0.71, "parting_Hf1–Cl2_Å": 2.61, "bonded": "Hf to 4 Hf and 1 N; Cl to 1 Hf; H to 1 Hf; N to 1 Hf"}, "top": {"eV_against_the_top_on_the_structures_mesh": 0.0, "parting_Hf1–Cl2_Å": 4.05, "bonded": "Hf to 4 Hf and 1 N; Cl to 2 Hf; H to 1 Hf; N to 1 Hf"}, "after": {"eV_against_the_top_on_the_structures_mesh": -0.14, "parting_Hf1–Cl2_Å": 5.17, "bonded": "Hf to 4 Hf and 1 N; Cl to 1 Hf; H to 1 Hf; N to 1 Hf"}}, "at_the_top": {"bonds_to_the_slab_Å": {"Hf1–N(s)": [2.15], "Hf1–Hf(s)": [2.99, 3.18, 3.22, 3.31], "Cl2–Hf(s)": [2.61, 3.05], "H3–Hf(s)": [2.01], "N4–Hf(s)": [2.01]}, "own_bonds_Å": {"Hf1–H3": 1.97, "Hf1–N4": 1.86}, "bader_charge_e": -1.28, "bader_charges_e": {"Hf1": 1.44, "Cl2": -0.74, "H3": -0.59, "N4": -1.4}, "work_function_eV": {"clean": 2.87, "with_it": 3.73}, "d_band_centre_of_the_bonded_atoms_when_clean_eV": 1.44, "largest_move_of_a_slab_atom_Å": 0.32, "wavenumbers_cm-1": "29i 80 97 114 151 187 218 538 581 770 1066 1381", "structure_Å": "Hf1 0.00 0.00 2.16; Cl2 2.75 -2.96 2.33; H3 -0.66 -1.84 1.91; N4 -1.63 0.89 2.15; Hf(s) -2.00 1.01 0.17; Hf(s) 1.17 2.00 -0.01; Hf(s) 2.20 -1.13 -0.04; Hf(s) -0.94 -2.14 -0.05; N(s) 0.07 -0.09 0.02; Hf(s) 3.12 -4.08 -0.01"}}, "run_times": ["a search for a fragment's poses with the learned potential PET-MAD (84 atoms): 508 s on 16 vCPUs (Intel Xeon).", "a search for a step's saddles with the learned potential PET-MAD (84 atoms): 375 s on 16 vCPUs (AMD EPYC).", "rev-vdW-DF2 search for a saddle and its ends in our DFT code, with the learned potential PET-MAD choosing the steps (84 atoms): 1,151 s on 16 vCPUs (Intel Xeon).", "rev-vdW-DF2 relaxation of a slab in our DFT code (80 atoms): 41 s on 16 vCPUs (AMD EPYC).", "rev-vdW-DF2 single point on a slab in our DFT code, with a search for lower electronic states, 3 runs (80 to 84 atoms): 29 to 564 s each on 16 vCPUs (AMD EPYC).", "r²SCAN+rVV10 single point on a slab in our DFT code, with a search for lower electronic states, 2 runs (80 to 84 atoms): 399 to 460 s each on 16 vCPUs (Intel Xeon).", "optB88-vdW single point on a slab in our DFT code, with a search for lower electronic states, 2 runs (80 to 84 atoms): 97 to 164 s each on 16 vCPUs (AMD EPYC, Intel Xeon).", "RPBE single point on a slab in our DFT code, with a search for lower electronic states, 2 runs (80 to 84 atoms): 51 to 101 s each on 16 vCPUs (AMD EPYC, Intel Xeon).", "searches for saddles and their ends with a learned potential, and not DFT (84 atoms): 23 s on one shared H100.", "rev-vdW-DF2 force constants of an adsorbate by finite differences in our DFT code (84 atoms): 613 s on 16 vCPUs (AMD EPYC)."]}